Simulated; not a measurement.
{"formula": "Li5PtO5", "space_group": "C2/m", "property": "band gap", "method": {"name": "HSE06, without phonons or spin–orbit coupling", "program": "dft", "known_error": "In our tests HSE06 and r²SCAN disagreed on which magnets are half-metals, as on Co₂MnSi and Co₂FeSi, and we have no test of one spin's gap against measurement."}, "notes": ["HSE06 exaggerates a metal's splitting of the spins, and can make a half-metal of one that really has no such gap, or no moments.", "The calculation keeps the crystal's symmetry, so it could miss a gap that needs orbitals or charges to order, or atoms to pair.", "Spin–orbit coupling, which is left out, can open a gap in a partly filled 4d or 5d shell.", "The remaining notes are on the crystal's structure and ground state.", "Without a U, r²SCAN can turn an insulating oxide or halide with moments into a metal.", "The magnetic orders were compared without spin–orbit coupling, which is strong on Pt, and can change which is lowest.", "r²SCAN can give a metal moments that are too large, or that the real one lacks, and can choose the wrong order."], "values": {"band_gap_eV": 0.0, "gap_of_one_spin_eV": 1.46, "sizes_of_the_largest_moments_within_atomic_spheres_μB": {"Pt": 0.39, "O": 0.28}}, "structure": {"cell": {"a": 9.656, "b": 3.866, "c": 5.813, "beta": 108.24}, "sites": [["Li", "2a", 0, 0, 0], ["Li", "4i", 0.2896, 0, 0.1543], ["Li", "4i", 0.3052, 0, 0.6409], ["Pt", "2c", 0, 0, 0.5], ["O", "2d", 0, 0.5, 0.5], ["O", "4i", 0.1471, 0, 0.3241], ["O", "4i", 0.1549, 0, 0.8226]], "relaxed_in": "r²SCAN", "starting_structure": "a calculated one from the Alexandria database"}, "ground_state": {"method": "r²SCAN", "program": "dft", "energy_above_hull_meV_per_atom": 48, "band_gap_eV": 0.0, "band_gap_with_spin_orbit_eV": 0.0, "magnetic_order": "ferromagnetic"}, "notes_on_the_results": {"notes": ["It is a half-metal in HSE06: the majority spin has a gap of 1.46 eV, with the Fermi level about 0.4 eV above the gap's lower edge.", "In r²SCAN it is a half-metal too.", "The remaining notes are on the crystal's structure and ground state.", "Spin–orbit coupling takes the ground state's largest spin moment from 0.36 to 0.16 μB."]}, "run_times": {"this_property": ["HSE06 single point with band energies, 2 runs (11 atoms, 196 k-points, bands at 10 k-points, spin-polarised): 73 s to 1.9 min each on 16 vCPUs (Intel Xeon).", "PBEsol+U single point, 6 runs (11 atoms, 30 k-points, spin-polarised): 6 to 8 s each on 4 vCPUs (Intel Xeon), summing to 43 s.", "PBEsol+U search for the lowest filling of the orbitals (11 atoms, 30 k-points, spin-polarised, light settings): 7 s on 4 vCPUs (Intel Xeon).", "Together these used 54 vCPU-minutes."]}}